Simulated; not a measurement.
{"formula": "Sr2TiO4", "space_group": "I4/mmm", "property": "the optical frequencies, with the atoms that move in each", "method": {"name": "lattice dynamics at Γ, starting from the crystal as relaxed in vdW-DF-cx", "program": "VASP 6.6.1", "run_in": "vdW-DF-cx", "as_run": ["VASP calculated the vibrations at Γ from displacements in vdW-DF-cx, for the relaxed crystal."], "in_general": "The harmonic frequencies at the zone centre of the primitive cell are calculated in the ground state's own method and magnetic order, for a metal or an insulator. They leave out the longitudinal shift, anharmonicity and the rest of the zone, so they can't show that a crystal is stable. Against 15 or more crystals' measurements, r²SCAN's and HSE06's highest frequency was typically 2 or 3% off, more if soft. Our DFT code gives the force constants, or VASP the forces on displaced atoms, from which our own scripts take them. The scripts impose the crystal's symmetry and the acoustic sum rule, and find the modes."}, "notes": ["VASP calculated the vibrations at Γ from displacements in vdW-DF-cx, for the relaxed crystal."], "structure": {"cell": {"a": 3.877, "c": 12.544}, "sites": [["Sr", "4e", 0, 0, 0.3548], ["Ti", "2a", 0, 0, 0], ["O", "4c", 0, 0.5, 0], ["O", "4e", 0, 0, 0.1585]], "relaxed_in": "vdW-DF-cx", "starting_structure": "a measured one from the Crystallography Open Database"}, "values": {"lowest_optical_vibration_at_Γ_in_cm⁻¹": 117, "highest_vibration_at_Γ_without_the_longitudinal_shift_in_cm⁻¹": 556}, "notes_on_the_results": {"notes": ["Optical vibrations at Γ in cm⁻¹, each with the element that has the largest share of its kinetic energy: 117 (×2, 99% Sr), 139 (×2, 78% O), 188 (×2, 82% Ti), 203 (100% Sr), 216 (38% O), 235 (×2, 98% O), 272 (×2, 99% O), 305 (100% O), 346 (54% Ti), 480 (94% O), 550 (×2, 100% O), 556 (100% O). In a polar crystal these are the transverse frequencies.", "Each element's frequency in cm⁻¹, if one of its atoms moved in every primitive cell, all in step, with the other atoms held, as a root mean square over sites and directions: Sr 136, Ti 224 and O 363. That leaves out the forces between an atom and its own copies, the nearest 3.9 Å away, so an atom that moved alone could be far faster. The root mean square of all the frequencies at Γ, with the three acoustic ones as zero, is 296 cm⁻¹."]}, "run_times": {"this_calculation": ["VASP, vdW-DF-cx forces in one displaced cell for Γ phonons, 10 runs (7 atoms, 147 k-points): 62 s to 2.7 min each on 16 vCPUs, summing to 15 min."]}}